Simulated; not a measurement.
{"formula": "K2NaUBr6", "space_group": "P2_1/c", "property": "refractive index and optical absorption", "method": {"name": "r²SCAN+U by independent particles, moved to HSE06's gap, without excitons, local fields, phonons or spin–orbit coupling", "program": "dft", "known_error": "We have no test on magnets, and in our tests on 54 other crystals with direct gaps over 1.2 eV, it missed the refractive index measured below the gap by 3% on average."}, "notes": ["In a magnet one shift for all transitions is crude, and those within an ion's own shell, which colour many such crystals, are missing. With uranium, spin–orbit coupling could lower the edge by anything from almost nothing to about 1.2 eV, and no value from this spectrum is corrected for that. If p, d or f levels of uranium form a band edge, spin–orbit coupling mixes them, which can brighten a weak or forbidden transition, though not one that parity forbids. r²SCAN+U misplaces the f levels of uranium, so the transitions from or to them are unreliable.", "Spin–orbit coupling, which is left out, splits a partly filled f shell, and may change the gap and this spectrum markedly.", "The onsets share the error of HSE06's gap. We have no test on such magnets, and in our tests on four magnetic dioxides of actinides HSE06 missed the measured gap by 0.3 eV on average.", "Coordinates of k are in the reciprocal axes of the conventional cell.", "The remaining notes are on the crystal's structure and ground state.", "The ground state's moments on uranium are the spins alone, without the orbital moments that spin–orbit coupling brings. The real moments on uranium, and their order, may be quite different, or they may vanish.", "In our tests on UO₂, CeO₂ and CeF₃, the gap in r²SCAN+U was about 1 to 3 eV too narrow (against the measured gaps in Chen and Kaltsoyannis, J. Phys. Chem. C 126, 11426, 2022; Lukens et al., Chemical Science, 2023; and Itoh et al., Journal of Luminescence, 2009).", "With spin–orbit coupling a gap in r²SCAN+U is usually too narrow, so it needn't be nearer the real one than the gap without.", "r²SCAN+U can choose the wrong magnetic order, or give one to a crystal that really has none."], "caution": "The crystal's structure or ground state is in some doubt; see the notes after the results.", "structure": {"cell": {"a": 7.638, "b": 8.176, "c": 13.329, "beta": 123.71}, "sites": [["K", "4e", 0.214, 0.084, 0.7457], ["Na", "2a", 0, 0, 0], ["U", "2d", 0.5, 0, 0.5], ["Br", "4e", 0.132, 0.1915, 0.4422], ["Br", "4e", 0.2543, 0.6984, 0.439], ["Br", "4e", 0.3701, 0.0372, 0.2499]], "relaxed_in": "r²SCAN+U (U = 1 eV on uranium)", "starting_structure": "a calculated one from the Alexandria database"}, "values": {"refractive_index_at_long_wavelengths": 1.75, "electronic_permittivity": 3.06, "refractive_index_at_589_nm": 1.8, "birefringence_at_long_wavelengths": 0.005, "birefringence_at_589_nm": 0.005, "abbe_number": 19, "onset_of_direct_absorption_at_1_per_μm_eV": 3.2, "onset_above_band_gap_eV": 0.04, "onset_of_direct_absorption_at_10_per_μm_eV": 3.35, "direct_absorption_at_589_nm_per_μm": 0, "efficiency_of_an_ideal_solar_cell_0.5_μm_thick_by_direct_absorption_percent": 2.2}, "ground_state": {"method": "r²SCAN+U", "program": "dft", "energy_above_hull_meV_per_atom": 21, "magnetic_order": "ferromagnetic", "kind_of_order_is_decided_in_this_method": false}, "notes_on_the_results": {"notes": ["Every transition is moved up by 0.54 eV, which makes the least direct gap 3.17 eV, as in HSE06. That is also its band gap, to within 0.02 eV.", "The transition across r²SCAN+U's least direct gap, at the zone-boundary point k = (0.5, 0, 0), is weak: its Kane energy 2|p|²/m is 0.12 eV, as a mean over polarisations. Several states lie at each end, and the Kane energy is summed over those at one end. The first transition at that point whose mean Kane energy is 1 eV or more lies 2.88 eV higher.", "The polarisations' onsets lie close together: their spread, from where one reaches 1 per μm to where all do, is 0.01 eV.", "Up to 10 eV, the mean ε₂, smoothed by 0.1 eV, has peaks of 1.5 at 3.5 eV, 3.9 at 6.8 eV, 2.9 at 7.7 eV and 4.8 at 8.7 eV.", "Sunlight (AM1.5G) offers 1.2 mA/cm² above the band gap of 3.16 eV, of which a film 500 nm thick on a mirror, with no reflection at its front, absorbs 0.8. With only the radiative loss of a perfect absorber with that gap, a film's efficiency would be 2.2%.", "The remaining notes are on the crystal's structure and ground state.", "The magnetic order is undecided, since the lowest states are too close to rank with confidence. The spins lie 7.6 Å or more apart and hardly couple, so they would be paramagnetic at all but the lowest temperatures."]}, "run_times": {"this_property": ["HSE06 single point with band energies, 2 runs (20 atoms, 12 k-points, bands at 9 k-points, spin-polarised): 7.2 to 9.9 min each on 32 vCPUs (Intel Xeon).", "PBEsol+U single point, 2 runs (20 atoms, 4 k-points, spin-polarised): 24 s to 5.1 min each on 4 vCPUs (Intel Xeon).", "PBEsol+U search for the lowest filling of the orbitals (20 atoms, 4 k-points, spin-polarised, light settings): 4.7 min on 4 vCPUs (Intel Xeon).", "r²SCAN+U single point with independent-particle optics, 2 runs (20 atoms, 72 k-points, spin-polarised): 8.1 min (1 k-point for the optics, 72 empty bands) and 43 min (142 empty bands, k·p interpolation between the k-points) on 16 vCPUs (Intel Xeon).", "Together these used 23 vCPU-hours."]}}